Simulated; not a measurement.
{"formula": "Y2Pd2Ag", "space_group": "P4/mbm", "property": "Bader charges", "method": {"name": "r²SCAN, with Bader's analysis of the density", "program": "our DFT code", "known_error": "In our tests on over 100 crystals, our DFT code's and VASP's mean charges of an element differed by 0.01 e in the median, and by about 0.3 e at most, in perchlorates, where our DFT code's match a calculation with all the electrons."}, "notes": ["A Bader charge is not an oxidation state: in a salt it's usually smaller, and in an alloy it also counts how the atoms share the space.", "Our own script averages the atoms' charges, and gives any maximum of the density on a bond between two like atoms of a non-metal or metalloid to those atoms.", "Electrons between the atoms, as in an electride, count as an atom's unless the density has a maximum there."], "values": {"mean_charges_e": {"Y": 1.72, "Pd": -1.4, "Ag": -0.65}, "mean_basin_volumes_Å3": {"Y": 15.5, "Pd": 25.2, "Ag": 25.8}}, "structure": {"cell": {"a": 7.62, "c": 3.691}, "sites": [["Y", "4g", 0.1714, 0.6714, 0], ["Pd", "4h", 0.3697, 0.8697, 0.5], ["Ag", "2b", 0, 0, 0.5]], "relaxed_in": "r²SCAN", "starting_structure": "a calculated one from the Open Quantum Materials Database"}, "ground_state": {"method": "r²SCAN", "program": "our DFT code", "energy_above_hull_meV_per_atom": 3, "magnetic_order": "none"}, "run_times": {"this_property": ["Our DFT code, r²SCAN single point with Bader charges (10 atoms, 400 k-points): 27 s on 4 vCPUs (AMD EPYC)."]}}